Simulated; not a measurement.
{"formula": "LaPdAg", "space_group": "Pnma", "property": "electric field gradients and quadrupole couplings", "method": {"name": "r²SCAN", "program": "our DFT code", "known_error": "In our tests on 74 crystals, 83 quadrupole couplings of various elements lay typically 10% from the measured ones, and within 25% four times in five, though small ones can be far off."}, "notes": ["The gradients are for atoms at rest. Vzz is the tensor's principal value of largest size. A coupling is the size of eQVzz/h, for the isotope's tabulated quadrupole moment Q (Stone, IAEA, INDC(NDS)-0833, 2021).", "The gradient at Pd is what is left of large parts that cancel. In our repeats of gradients over 0.3 × 10²¹ V/m² that passed our other checks, our DFT code's and VASP's sizes differed by over a quarter at 3 of 36 sites of Pd and 12 of 55 of Pt."], "caution": "Some of these results are doubtful; see the notes after them.", "values": {"sites": {"La": {"Vzz_1e21_V_per_m2": -4.49, "asymmetry": 0.61, "Vzz_axis": "along b", "isotope": "139La", "quadrupole_coupling_size_MHz": 22.3, "highest_NQR_line_MHz": 4.6}, "Pd": {"Vzz_1e21_V_per_m2": -11.5, "asymmetry": 0.83, "isotope": "105Pd", "quadrupole_coupling_size_MHz": 183, "highest_NQR_line_MHz": 49.8}, "Ag": {"Vzz_1e21_V_per_m2": -1.72, "asymmetry": 0.4}}}, "structure": {"cell": {"a": 7.402, "b": 4.199, "c": 8.76}, "sites": [["La", "4c", 0.0585, 0.25, 0.1902], ["Pd", "4c", 0.2343, 0.25, 0.8752], ["Ag", "4c", 0.1229, 0.25, 0.5603]], "relaxed_in": "r²SCAN", "starting_structure": "a guess, made by putting other elements into another crystal's structure, and relaxing or resizing it with learned potentials"}, "ground_state": {"method": "r²SCAN", "program": "our DFT code", "energy_above_hull_meV_per_atom": 0, "magnetic_order": "none"}, "notes_on_the_results": {"notes": ["At Pd and Ag, a coarser mesh of k-points may change the gradient by up to a quarter, or by 0.04 × 10²¹ V/m² where it is small.", "Where the asymmetry is near 1, Vzz's sign and axis say little.", "The remaining notes are on the crystal's structure and ground state.", "Learned potentials relaxed some other structures of this formula and put them higher, and DFT didn't calculate them, so one may still be lower."]}, "run_times": {"this_property": ["Our DFT code, r²SCAN single point with electric field gradients, 2 runs (12 atoms): 12 s (320 k-points) and 19 s (660 k-points) on 16 vCPUs (AMD EPYC)."]}}